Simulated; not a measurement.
{"formula": "RbPtNp2S4", "space_group": "Cmcm", "property": "orbital make-up of the electronic states", "method": {"name": "r²SCAN, with Löwdin's projections of the states", "program": "our DFT code", "known_error": "In our tests on 61 crystals, our DFT code and VASP agreed within 0.05 eV on a centre and 1 point on a share nine times in ten, but another choice of orbitals often changes a share by 10 to 60% of itself, and typically moves a centre by 0.1 eV, or by 0.3 for an early metal's d and 0.7 for a metal's p."}, "notes": ["Our DFT code projects the states on free atoms' orbitals, made orthogonal by Löwdin's method, and our own script averages over energy, so counts and shares are approximate.", "A shell's centre is the mean energy of the middle 80% of its filled states, over all its element's atoms, and its marks are the means around their 10% and 90% points. Its count includes its share of the bonds, so a formally empty shell has one too.", "Energies are from the Fermi level, and states are counted down to −12 eV, or −17 for Rb 4p, Np 6d and S 3p. A shell may have gaps between its marks, so its centre is a mean and needn't be a level. Weight in a distant band can pull a mark far out, and the centre too.", "In reality the 5f states of Np are much changed by spin–orbit coupling and by correlation, which are left out, so their figures are only a rough guide.", "Densities of states are of both spins, and are converged to about 5%, except beside narrow peaks and in dips. Those at the Fermi level are averaged over about 0.1 eV, so beside a steep edge they take in its tail.", "The empty d shell of Rb isn't projected on, though those of Ca, Sr and Ba are. So the other atoms' figures take in part of that weight, and can read up to about a fifth higher than they would beside one of those three.", "The rest of the states lies in shells that aren't named, such as most elements' outer s, or in no orbital, as between the atoms. Most metals' empty p shells aren't projected on, so their neighbours' counts and shares take in part of that weight.", "The d shell of Np is wide enough to take in part of the neighbours' states, so its weight in the filled states and at the Fermi level can be too high.", "These states are calculated without spin–orbit coupling, which would split Pt 5d and Rb 4p.", "The remaining notes are on the crystal's structure and ground state.", "A partly filled 5f shell has several states in r²SCAN, and a calculation can end in one that is up to 0.1 eV per atom above the lowest, with another gap and another ranking of the magnetic orders. In our tests, r²SCAN's volumes for metals with moments on uranium, plutonium or americium ran from 6% too small to 15% too large.", "The ground state's moments on neptunium are the spins alone, without the orbital moments that spin–orbit coupling brings. The real moments on neptunium, and their order, may be quite different, and in many such metals they vanish.", "DFT can miss strong correlation in the 5f bands of neptunium, so the real states at the Fermi level may be quite different.", "r²SCAN can give a metal moments that are too large, or that the real one lacks, and can choose the wrong order."], "values": {"filled_shells": {"Rb 4p": {"electrons_per_atom": 6.0, "centre_eV": -11.35, "lower_mark_eV": -11.5, "upper_mark_eV": -11.3}, "Pt 5d": {"electrons_per_atom": 8.9, "centre_eV": -2.99, "lower_mark_eV": -5.5, "upper_mark_eV": -0.9}, "Np 6d": {"electrons_per_atom": 2.1, "centre_eV": null, "lower_mark_eV": null, "upper_mark_eV": -1.3}, "Np 5f": {"electrons_per_atom": 4.1, "centre_eV": -0.88, "lower_mark_eV": -2.3, "upper_mark_eV": -0.4}, "S 3p": {"electrons_per_atom": 4.6, "centre_eV": -3.72, "lower_mark_eV": -5.6, "upper_mark_eV": -1.6}}, "states_at_the_fermi_level_per_eV_per_atom": 0.33, "mean_states_per_eV_per_atom_in_ranges_from_the_fermi_level": {"−1.5 to 0 eV": 0.97, "−0.3 to 0 eV": 0.38, "0 to 0.3 eV": 0.25, "0 to 1.5 eV": 0.5}, "shares_at_the_fermi_level_percent": {"Np 5f": 41, "Pt 5d": 25, "S 3p": 23, "Np 6d": 7, "the rest": 4}, "states_at_the_fermi_level_per_eV_per_atom_of_its_element": {"Pt 5d": 0.65, "Np 6d": 0.091, "Np 5f": 0.54, "S 3p": 0.15}}, "structure": {"cell": {"a": 4.073, "b": 13.925, "c": 13.882}, "sites": [["Rb", "4c", 0, 0.1088, 0.25], ["Pt", "4c", 0, 0.8427, 0.25], ["Np", "8f", 0, 0.3657, 0.0647], ["S", "4a", 0, 0, 0], ["S", "4c", 0, 0.4293, 0.25], ["S", "8f", 0, 0.2629, 0.6059]], "relaxed_in": "r²SCAN", "starting_structure": "a calculated one from the Alexandria database"}, "ground_state": {"method": "r²SCAN", "program": "our DFT code", "energy_above_hull_meV_per_atom": 67, "magnetic_order": "ferromagnetic"}, "notes_on_the_results": {"notes": ["Part of Np 6d lies far down, among the s bands, which pull its lower mark down to −13.3 eV, and can pull its centre too, which comes out at −4.73 eV, so neither is given as a value.", "Within 1.5 eV of the Fermi level the density of states, per eV and atom and averaged over about 0.1 eV, is highest (1.89) at −0.85 eV. It stays above half of that from −1.08 to −0.53 eV. Within 1.5 eV of the Fermi level it is lowest (0.081) at +0.75 eV."]}, "run_times": {"this_property": ["Our DFT code, r²SCAN single point with density of states (16 atoms, 243 k-points, 1,445-point k-mesh for the density of states, spin-polarised): 8.8 min on 16 vCPUs (Intel Xeon)."]}}